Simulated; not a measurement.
{"formula": "Ca3Al2Si3O12", "space_group": "Ia-3d", "property": "the elastic constants, and the bulk, shear and Young's moduli", "method": {"name": "small strains, starting from the crystal as relaxed in r²SCAN+D3", "program": "our DFT code", "run_in": "r²SCAN+D3", "as_run": ["Our DFT code strained the relaxed crystal, in r²SCAN+D3."], "in_general": "The cell is strained slightly along each independent direction, its atoms are relaxed, and the elastic constants are read from the stresses, in the ground state's own method and magnetic order. The moduli are Hill's means for a dense polycrystal at 0 K. They say how a perfect crystal gives at first, and nothing of when it yields or breaks. Our DFT code, VASP or ABINIT gives the forces and stresses, and our own scripts fit the constants to them. Outside our DFT code they also relax the atoms, and they correct VASP's stress for its cutoff."}, "notes": ["Our DFT code strained the relaxed crystal, in r²SCAN+D3."], "values": {"bulk_modulus_in_GPa": 175, "shear_modulus_in_GPa": 111, "Young's_modulus_in_GPa": 275}, "structure": {"cell": {"a": 11.806}, "sites": [["Ca", "24c", 0.125, 0, 0.25], ["Al", "16a", 0, 0, 0], ["Si", "24d", 0.375, 0, 0.25], ["O", "96h", 0.0382, 0.0455, 0.6511]], "relaxed_in": "r²SCAN+D3", "starting_structure": "a measured one from the Crystallography Open Database"}, "notes_on_the_results": {"notes": ["Elastic constants in GPa (atoms relaxed under strains of about 1%): C₁₁ = 334, C₁₂ = 95.4, C₄₄ = 106.", "A polycrystal, by Hill's mean: bulk modulus 175 GPa, shear modulus 111 GPa, Young's modulus 275 GPa, Poisson's ratio 0.24."]}, "run_times": {"this_calculation": ["Our DFT code, r²SCAN+D3 relaxation in a fixed cell for the elastic constants, 2 runs (80 atoms, 3×3×3 k-mesh, 5 steps): 60 to 61 s each on 16 vCPUs (Intel Xeon)."]}}